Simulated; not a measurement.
{"formula": "BiSnSe3", "space_group": "P2_1/m", "property": "electric field gradients and quadrupole couplings", "method": {"name": "r²SCAN+rVV10", "program": "dft", "known_error": "In our tests on 74 crystals, 83 quadrupole couplings of various elements lay typically 10% from the measured ones, and within 25% four times in five, though small ones can be far off."}, "notes": ["The gradients are for atoms at rest. Vzz is the tensor's principal value of largest size. A coupling is the size of eQVzz/h, for the isotope's tabulated quadrupole moment Q (Stone, IAEA, INDC(NDS)-0833, 2021, and for Bi arXiv:2503.19488). A site's number counts its element's sites in the structure's order. The gradients are calculated with harder PAW data than usual, which can change the gradients at elements other than Bi by about a tenth.", "Spin–orbit coupling is left out, which can move the gradients at and beside Bi and Sn. In our tests it moved some heavy elements' by next to nothing, and Bi's in Bi₂Se₃ by over half."], "caution": "Some of these results are doubtful; see the notes after them.", "structure": {"cell": {"a": 6.82, "b": 4.047, "c": 10.481, "beta": 98.55}, "sites": [["Bi", "2e", 0.1452, 0.25, 0.1459], ["Sn", "2e", 0.2709, 0.25, 0.5159], ["Se", "2e", 0.5428, 0.25, 0.3316], ["Se", "2e", 0.745, 0.25, 0.0191], ["Se", "2e", 0.9463, 0.25, 0.6504]], "relaxed_in": "r²SCAN+rVV10", "starting_structure": "a calculated one from the Alexandria database"}, "values": {"sites": {"Bi": {"Vzz_1e21_V_per_m2": 4.86, "asymmetry": 0.32, "Vzz_axis": "at 65° to its shortest bond (to Se)", "isotope": "209Bi", "quadrupole_coupling_size_MHz": 49.6, "highest_NQR_line_MHz": 8.19}, "Sn": {"Vzz_1e21_V_per_m2": 1.25, "asymmetry": 0.94}, "Se1": {"Vzz_1e21_V_per_m2": 6.82, "asymmetry": 0.99}, "Se2": {"Vzz_1e21_V_per_m2": -3.48, "asymmetry": 0.07}, "Se3": {"Vzz_1e21_V_per_m2": -5.36, "asymmetry": 0.91}}}, "ground_state": {"method": "r²SCAN+rVV10", "program": "dft", "energy_above_hull_meV_per_atom": 68, "magnetic_order": "none"}, "notes_on_the_results": {"notes": ["By Löwdin's projections, Bi's p orbital along the axis of Vzz holds 0.77 electrons, and the two across it 0.79 each on average. These counts move charge from anions to cations, so they compare only between sites with like neighbours, and to about 0.03 electron. In our tests an imbalance of under 0.2 electron followed the gradient poorly.", "At Sn, Se1, Se2 and Se3, a coarser mesh of k-points may change the gradient by up to a quarter, or by 0.04 × 10²¹ V/m² where it is small.", "Where the asymmetry is near 1, Vzz's sign and axis say little."]}, "run_times": {"this_property": ["r²SCAN+rVV10 single point with electric field gradients, 2 runs (10 atoms, 800 eV cutoff): 70 s (640 k-points) and 2.2 min (1,320 k-points) on 16 vCPUs (AMD EPYC).", "r²SCAN+rVV10 single point (10 atoms, 288 k-points): 29 s on 16 vCPUs (AMD EPYC).", "Together these used 62 vCPU-minutes."]}}